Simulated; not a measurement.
{"step": "CH3NCH2* → CH2NCH2* + H*", "face": "tetragonal WSi₂(112)", "about": "Part of a network of reactions for the thermal atomic layer deposition of WSi2 on itself. The slab was cut from the crystal at rev-vdW-DF2's lattice (a = 3.226, c = 7.858 Å), and is 8.4 Å thick, with its lowest 57% of atoms held and Si outermost. In rev-vdW-DF2 it had the lowest surface energy of 19 endings of 9 low-index faces that aren't polar, each in its smallest cell, at chemical potentials midway between those of the film's equilibria with its two neighbouring solids. In rev-vdW-DF2's tests of this slab with Cl, CO and an adatom, a finer k-mesh than the energies' moved an energy of adsorption by up to 0.005 eV (0.3%), a wider cell (where the site was the same) by 0.04 eV (2.4%), and more held layers by 0.09 eV (5.5%), where the percentages are of those energies' mean size. Its outer atoms shift off their symmetric places, in patterns that lie within 0.02 eV a cell of one another. The film is taken to be this form of the crystal, though it may grow in another, or be amorphous.", "method": "Plane-wave PAW DFT in our DFT code. rev-vdW-DF2 made the structures and vibrations, from starts that learned potentials proposed, and r²SCAN+rVV10, optB88-vdW and RPBE are single points on those structures. optB88-vdW is close kin to rev-vdW-DF2, so their agreement shows little, and RPBE has no dispersion, so it binds large fragments too weakly. A star marks what is adsorbed. Each fragment is alone in its cell on a clean face, where a film that grows is crowded and rough. Energies are electronic, with no zero-point energy unless they say so. The slab is W24Si60, with its lowest 48 atoms held, in a cell of 1.24 nm² by 25 Å, with a dipole correction. Its k-mesh is 2×2 shifted for structures and 3×3 for energies, which are extrapolated from a Gaussian smearing of 0.2 eV. Each energy had a search for lower electronic states. rev-vdW-DF2's also tested for a magnet, and the other methods have spin only where it found one. Wavenumbers are with the slab held still, so by the reduced mass the stretch of a bond to one of its atoms is too low, by up to about half where that atom is much the lighter. Reactants and products are each at their lowest found, and apart, from runs that aren't among those timed here. Free molecules and solids were relaxed in rev-vdW-DF2 too, in cells and meshes of their own, and each method has one cutoff for them and the slab. Atoms count as bonded within 1.22 times the sum of their covalent radii plus 0.1 Å, and hollows of different stacking aren't told apart.", "search": "The learned potential PET-MAD began 18 scans and 40 guesses with the bonds half made, and refined the lowest, which it also tried at 24 other places. Another learned potential climbed from 32 copies of the lowest tops. DFT tried 2 of the lowest paths, and a lower one may exist. Moves between sites and conformers are taken to be faster than the step. One calculator jumped between all these structures, which is the likely cause of any warning on its trajectory's energy.", "known_errors": ["Against 15 barriers of small molecules on Ru, Rh, Ir and NiAl, derived from measurements (three are those of functionals that match molecular beams, one of them RPBE), the mean absolute error was 0.41 eV (46% of the mean size) in rev-vdW-DF2, 0.50 (55%) in r²SCAN+rVV10, 0.35 (39%) in optB88-vdW and 0.16 (18%) in RPBE. On average rev-vdW-DF2 put the 7 from the gas 0.56 eV (77%) too low, the 5 splittings on the surface 0.29 eV (31%) too low and the 3 recombinations 0.28 eV (22%) too high. In rev-vdW-DF2, 29 differences between them of over 0.2 eV (0.87 on average) were 58% off, and 86% had the right sign. So rev-vdW-DF2 missed our pass mark (0.2 eV and 25%, with differences under 50% off and 85% right in sign). RPBE met it. Trends between faces are barely tested. No measured case had a halogen, a precursor or a large ligand, or was on Mo or a silicide.", "A random 162 steps were searched again on PET-MAD alone, about three times as hard and from another seed. In rev-vdW-DF2 its top was over 0.1 eV lower (about 14% of a typical barrier) in 24, and that much higher in 11. Only 10 of the lower ones were converged saddles that lead to the products, and those were at most 0.5 eV lower.", "As a test of the program alone, VASP made r²SCAN+rVV10 single points on the same structures for 1099 steps of smaller fragments without spin. Its barriers differed from our DFT code's by a mean 0.004 eV (0.6% of their mean size), and by at most 0.03."], "outcome": "The top is a saddle that was converged on DFT's forces, with a negative curvature along its mode. DFT relaxations from its two sides gave the structures before and after it. Those could stop at 0.05 eV/Å, so either may be a shelf and no true minimum.", "top_above_the_reactants_eV": {"rev-vdW-DF2": 0.67, "r²SCAN+rVV10": 0.68, "optB88-vdW": 0.76, "RPBE": 0.67, "range": "0.09 eV, 13% of their mean size (0.09 eV without RPBE)"}, "top_above_the_free_molecule_eV": {"rev-vdW-DF2": -1.04, "r²SCAN+rVV10": -1.2, "optB88-vdW": -1.03, "RPBE": -0.26, "range": "0.94 eV, 107% of their mean size (0.17 eV without RPBE)", "signs": "agree"}, "reaction_energy_eV": {"rev-vdW-DF2": -0.54, "r²SCAN+rVV10": -0.69, "optB88-vdW": -0.48, "RPBE": -0.48, "range": "0.21 eV, 38% of their mean size (0.21 eV without RPBE)", "signs": "agree"}, "rates": {"about": "By transition-state theory, at kT/h over the highest in free energy of the top and the two sides, with no tunnelling, diffusion or count of equivalent paths. Where two fragments meet, a constant is per site, and is to be multiplied by both coverages. The adsorbate's atoms vibrate harmonically on a rigid slab, with imaginary modes and those under 50 cm⁻¹ raised to that, which understates the entropy of what is loosely bound.", "°C": [200, 300, 400], "forward": {"rev-vdW-DF2_zero_point_change_to_the_top_eV": -0.15, "rev-vdW-DF2_prefactor_over_the_top_at_300_°C_per_s": "2.4e+12", "log10_rate_constant_per_s": {"rev-vdW-DF2": [6.8, 7.8, 8.5], "r²SCAN+rVV10": [6.8, 7.8, 8.5], "optB88-vdW": [5.9, 7.1, 7.9], "RPBE": [6.9, 7.9, 8.6], "range": [1.0, 0.8, 0.7], "range_without_RPBE": [0.9, 0.7, 0.6]}}, "backward": {"rev-vdW-DF2_zero_point_change_to_the_top_eV": -0.04, "rev-vdW-DF2_prefactor_over_the_top_at_300_°C_per_s": "1.1e+13", "log10_rate_constant_per_s": {"rev-vdW-DF2": [0.5, 2.7, 4.3], "r²SCAN+rVV10": [-1.1, 1.4, 3.2], "optB88-vdW": [0.2, 2.5, 4.1], "RPBE": [1.2, 3.3, 4.8], "range": [2.3, 1.9, 1.6], "range_without_RPBE": [1.6, 1.3, 1.1]}}, "from_the_gas": {"about": "Of an ideal gas that is trapped at every collision, and then either leaves or takes this step, on 15 sites a nm².", "collisions_per_site_and_s_at_10_Pa": [12000.0, 11000.0, 10000.0], "log10_chance_per_collision": {"rev-vdW-DF2": [0.0, 0.0, 0.0], "r²SCAN+rVV10": [0.0, 0.0, 0.0], "optB88-vdW": [0.0, 0.0, 0.0], "RPBE": [-1.9, -2.5, -2.8], "range": [1.9, 2.5, 2.8], "range_without_RPBE": [0.0, 0.0, 0.0]}}}, "in_rev-vdW-DF2": {"apart": {"CH3NCH2*": "C to 1 Si; N to 1 Si", "CH2NCH2*": "C to 1 Si (×2); N to 1 Si", "H*": "H to 1 Si"}, "along_the_path": {"before": {"eV_against_the_top_on_the_structures_mesh": -0.67, "parting_C5–H7_Å": 1.11, "bonded": "C to 1 Si; N to 1 Si"}, "top": {"eV_against_the_top_on_the_structures_mesh": 0.0, "parting_C5–H7_Å": 1.6, "bonded": "C to 1 Si; N to 1 Si; H to 1 Si"}, "after": {"eV_against_the_top_on_the_structures_mesh": -0.28, "parting_C5–H7_Å": 2.86, "bonded": "C to 1 Si; N to 1 Si; H to 1 Si"}}, "at_the_top": {"bonds_to_the_slab_Å": {"C1–Si(s)": [1.96], "N4–Si(s)": [1.9], "H7–Si(s)": [1.65]}, "own_bonds_Å": {"C1–H2": 1.1, "C1–H3": 1.1, "C1–N4": 1.47, "N4–C5": 1.33, "C5–H6": 1.1, "C5–H8": 1.09}, "bader_charge_e": -1.35, "bader_charges_e": {"C1": -0.29, "H2": 0.02, "H3": 0.03, "N4": -1.34, "C5": 0.51, "H6": 0.06, "H7": -0.4, "H8": 0.07}, "work_function_eV": {"clean": 4.63, "with_it": 3.98}, "largest_move_of_a_slab_atom_Å": 0.39, "wavenumbers_cm-1": "677i 135 158 231 310 408 428 599 648 690 888 925 1073 1107 1128 1198 1280 1389 1402 1482 2912 2968 2986 3087", "structure_Å": "C1 0.00 0.00 1.83; H2 0.44 0.93 2.23; H3 0.17 -0.83 2.53; N4 -1.44 0.16 1.57; C5 -2.20 0.94 2.33; H6 -1.83 1.28 3.30; H7 -2.29 2.36 1.59; H8 -3.29 0.84 2.20; Si(s) 0.76 -0.38 0.07; Si(s) -1.73 0.11 -0.31; Si(s) -2.47 2.82 0.02"}}, "notes": ["No barrier was sought between the gas and its adsorbed state."], "doubts": ["Some of these results are doubtful; see the notes after them."], "notes_on_the_results": {"doubts": ["CH3NCH2* moves an atom of the slab by 1.35 Å, so it doesn't simply lie on the face as that was cut."]}, "run_times": ["a search for a fragment's poses with the learned potential PET-MAD (92 atoms): 644 s on 16 vCPUs (Intel Xeon).", "a search for a step's saddles with the learned potential PET-MAD (92 atoms): 1,247 s on 16 vCPUs (Intel Xeon).", "rev-vdW-DF2 search for a saddle and its ends in our DFT code, with the learned potential PET-MAD choosing the steps (92 atoms): 991 s on 16 vCPUs (Intel Xeon).", "rev-vdW-DF2 relaxation of a slab in our DFT code (84 atoms): 26 s on 16 vCPUs (AMD EPYC).", "rev-vdW-DF2 single point on a slab in our DFT code, with a search for lower electronic states, 3 runs (84 to 92 atoms): 16 to 215 s each on 16 vCPUs (AMD EPYC).", "r²SCAN+rVV10 single point on a slab in our DFT code, with a search for lower electronic states, 2 runs (84 to 92 atoms): 82 to 401 s each on 16 vCPUs (AMD EPYC, Intel Xeon).", "optB88-vdW single point on a slab in our DFT code, with a search for lower electronic states, 2 runs (84 to 92 atoms): 29 to 56 s each on 16 vCPUs (AMD EPYC).", "RPBE single point on a slab in our DFT code, with a search for lower electronic states, 2 runs (84 to 92 atoms): 19 to 35 s each on 16 vCPUs (AMD EPYC).", "searches for saddles and their ends with a learned potential, and not DFT (92 atoms): 7 s on one shared H100.", "rev-vdW-DF2 force constants of an adsorbate by finite differences in our DFT code, 2 runs (92 atoms): 333 to 572 s each on 16 vCPUs (AMD EPYC, Intel Xeon)."]}